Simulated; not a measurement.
{"formula": "DyBi2O4I", "space_group": "P4/mmm", "property": "point defect", "of": {"defect": "Fe on Dy's site"}, "method": {"name": "r²SCAN supercell at one k-point, searched from several starting structures in PBEsol, corrected for its size, and set against HSE06's band edges", "program": "VASP 6.6.1, with our DFT code for the band edges and the permittivity, and pydefect 0.10.1 for the correction", "known_error": "Twenty-nine levels of Ti to Cu, nearly all in tetrahedral semiconductors, were 0.2 eV from measured ones on average, but both in gaps of over 3.5 eV were 0.8 too high; formation energies were 0.5 eV off for Schottky and Frenkel pairs, nearly all in halides, and a like calculation of neutral oxygen vacancies was 0.8 eV off."}, "notes": ["Charges from +1 to −3 were calculated, in a supercell of 64 atoms whose images lie 11.1 Å apart. There, at one mean-value k-point, away from Γ, VASP relaxed 28 defect structures with PBEsol, and then, with r²SCAN, the best at each charge that the defect held. A relaxation stops, often at its first step in the second functional, once it is predicted to gain under 4 meV more in the first or 8 meV in the second, and that gain is counted. One that runs out of steps may have up to 50 meV left. The size correction (after Kumagai and Oba) uses a static permittivity of 18 to 29 by axis.", "The competing phases have Dy only as trivalent, so a real phase with another valence could raise the defect's least cost.", "Where Fe has a partly filled d or f shell, its levels are less sure, since r²SCAN misplaces such a shell.", "I₂ and O₂ are taken as no richer than at 1000 K and 1 bar, and all else is at 0 K.", "Only the nearest neighbours are listed, so longer bonds may be left out.", "The remaining notes are on the crystal's structure and ground state.", "Dy is calculated as trivalent, with its 4f electrons held in the core, so their moment and levels are left out. Its PAW file is pslibrary's, regenerated with an added f projector that was set by agreement with VASP.", "The gap in r²SCAN is typically 20 to 30% too narrow, by our tests.", "With spin–orbit coupling a gap in r²SCAN is usually too narrow, so it needn't be nearer the real one than the gap without.", "The ground state's values with spin–orbit coupling are our DFT code's without it, plus the changes that VASP finds in r²SCAN, since our DFT code can't add it with our PAW files that hold 4f electrons in the core."], "caution": "Some of these results are doubtful; see the notes after them.", "structure": {"cell": {"a": 3.907, "c": 9.677}, "sites": [["Dy", "1a", 0, 0, 0], ["Bi", "2h", 0.5, 0.5, 0.2543], ["O", "4i", 0, 0.5, 0.1414], ["I", "1b", 0, 0, 0.5]], "relaxed_in": "r²SCAN", "starting_structure": "a measured one from the Crystallography Open Database"}, "values": {"host_band_gap_eV": 2.17, "stable_charges": [0, -1], "transition_levels": [{"charges": "0/-1", "above_valence_band_eV": 1.6, "below_conduction_band_eV": 0.57}], "formation_energy_with_fermi_level_at_valence_band_top_eV": {"0": 1.84, "-1": 3.44}, "formation_energy_with_fermi_level_in_mid_gap_eV": 1.84, "growth_for_these_energies": {"favours_the_defect": "most", "chemical_potentials_from_elements_at_0_K_eV": {"Fe": -0.89, "Dy": -6.93}, "in_equilibrium_with": ["elemental Bi", "I₂ gas at 1000 K and 1 bar", "solid Fe₂O₃ from the Materials Project", "solid Bi₃O₄I (structure by analogy)"]}, "unpaired_electrons_outside_4f_shells": {"0": 5, "-1": 4}, "capture_of_a_carrier": {"charge_before": -1, "captures": "hole", "zero_phonon_line_eV": 1.6, "relaxation_energy_eV": 0.58, "mean_phonon_energy_meV": 55, "huang_rhys_factor": 10.5, "classical_barrier_to_nonradiative_capture_eV": 0.45, "emission_peak_if_radiative_eV": 1.02, "emission_width_at_300_K_eV": 0.47}}, "ground_state": {"method": "r²SCAN", "program": "our DFT code", "energy_above_hull_meV_per_atom": 0, "magnetic_order_without_4f_moments": "none"}, "notes_on_the_results": {"notes": ["Aligned by the mean electrostatic potential, HSE06's valence-band top lies 0.35 eV below r²SCAN's, and its conduction-band bottom 0.10 eV above r²SCAN's, whose gap is 1.72 eV with the supercell's settings. These values leave out spin–orbit coupling, which narrows the ground state's gap by 0.36 eV. The 4f electrons of Dy are held in the core, so any band edge, level or trapping that they would bring is left out. Unless it is said below, a deep level stays put while those edges move, so its depth changes by that edge's shift.", "At a charge of −1, with four unpaired electrons and 94% of the atoms' spin on one Fe, it has 8 O at 2.36 Å, where Dy had 8 O at 2.39 Å. At a charge of 0, with five unpaired electrons and 85% of the atoms' spin on one Fe, it has 8 O at 2.25 to 2.35 Å, where Dy had 8 O at 2.39 Å.", "At a charge of −1 the defect can capture a hole from the valence-band top, which frees 1.60 eV. The atoms then move, by 1.4 amu^½ Å in mass-weighted distance, and give 0.58 eV to phonons, so the emission peaks at 1.02 eV. Of that relaxation, 0.25 eV is the correction for the cell's size, mostly for the ions' polarisation beyond it. The motion and its forces are only those within the cell. By the forces that set off that motion, the phonons' mean energy is 55 meV, and so the Huang–Rhys factor is 10. That makes the band 0.42 eV wide at half its height in the cold, and 0.47 eV at 300 K. The two states' parabolas cross 0.45 eV up, which is the classical barrier to capture without light. Any error in HSE06's gap passes into these energies. Stiff modes rule the phonons' mean energy, so the Huang–Rhys factor is a lower bound. This isn't the light of a transition within Fe's own d or f shells, which wasn't calculated. In our tests in GaN, this method's emission peaks were 0.15 to 0.9 eV too low.", "These further numbers aren't settled. A state at a charge of +1 isn't counted, since some of the charge is in a band. If it is counted, then by r²SCAN's own states, at +1, 0, −1, −2 and −3, (+1/0) lies 0.06 eV above the valence-band top. A carrier in a wide orbital is counted from its band edge there, and moves with it from r²SCAN to HSE06. The energy of so spread a hole depends on the cell. At its one k-point, the perfect crystal's highest filled level lies 0.10 eV below the valence-band top.", "With the Fermi level at the valence-band top, the formation energy is 10.91 eV at a charge of −3. By these runs that charge is never stable, and in a larger cell the defect may not keep it.", "The remaining notes are on the crystal's structure and ground state.", "The ground state's band edges weren't searched for again with spin–orbit coupling, so its gap with that may be too wide."]}, "run_times": {"this_property": ["Our DFT code, r²SCAN single point, 2 runs (8 atoms): 6 s (64 k-points) and 8 s (256 k-points) on 4 vCPUs (AMD EPYC).", "Our DFT code, HSE06 single point with band energies (8 atoms, 64 k-points, bands at 1 k-point): 21 s on 16 vCPUs (AMD EPYC).", "Our DFT code, r²SCAN single point with band energies (8 atoms, 128 k-points, bands at 4 k-points): 7 s on 4 vCPUs (AMD EPYC).", "Our DFT code, r²SCAN DFPT Γ-point phonons, permittivity and Born charges with their ground state (8 atoms, 100 k-points, 400-point k-mesh for the field's response in a reduced basis, 864-point k-mesh for the sum of the electric susceptibility): 1.9 min on 16 vCPUs (AMD EPYC).", "pydefect, finite-size charge corrections, 29 runs: 2 to 4 s each on 4 vCPUs, summing to 77 s.", "Its runs, timed or not, include those on the perfect crystal, and any on an element, but not those behind its hull of competing phases."]}}